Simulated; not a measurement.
{"series": "Trapped holes in amorphous In–Ga–Zn oxides with In:Zn = 3:1", "what_changes": "Ga's share of the cations, and the rate of cooling where the members' names differ in it", "about": "These values are gathered from the members' own records, and the series may have further members that aren't given here. A pair of members is compared in the methods that have both. The methods disagree on it if two put it in opposite orders, each by more than any stated margin, and it's otherwise too close to tell if one is within that margin. Signs are counted likewise. A percentage is null where the mean size is within the margin. Agreement between methods doesn't show that they're right.", "quantities": [{"quantity": "the mean over sites of the level (+2/0) from the conduction edge, in eV", "methods_and_checks": ["Plane-wave PAW DFT in our DFT code, in periodic amorphous cells of about 72 metal atoms that a learned potential quenched and r²SCAN relaxed. r²SCAN found the structures, and the hybrids are single points there. DD-PBE0 has 1/ε∞ of exact exchange, and HISS is a double range-separated hybrid. Each site is an O that was chosen for having the largest share of its cell's highest filled level in r²SCAN. \"HSE06, relaxed\" is no single point, but has each structure converged again in HSE06. At each charge DFT relaxed starting structures about the site. Where a first round of those gave a form of the wanted sort, with an even number of electrons, a learned potential proposed more. The lowest form of that sort was taken, which needn't be the lowest in the cell. Where hops were searched, it then settled, step by step, into any lower minimum that it reaches with its charge kept, either over less than 0.2 eV or, if that minimum is no hop away, by a way no higher than its lowest hop. The film wasn't annealed about it. No atom comes or goes, and charge 0 is the perfect film. At +2 two O are bonded, as a peroxide. The first starts lay within about 3.5 Å of the chosen O, and were followed wherever they relaxed to. At +1 one hole is trapped, within 4.2 Å of the chosen O, and may lie on other atoms. A single hole counts as trapped if two atoms have at least 0.45 of its spin in r²SCAN, by Hirshfeld's moments. r²SCAN tends to spread a hole, and to distort the film too little about it. It may find none where a hybrid would, and the hybrids' single points may bind one too weakly. That, or a missed form, would make the correlation energy U too low. So a hole was also relaxed in HSE06 directly, with the metals pushed back from one O near the defect, and the spin set there. It began from r²SCAN's lowest minimum, or from the form with no hole, and r²SCAN's starts may include its result. In \"HSE06, relaxed\", levels and comparisons between sites take the lower of the two forms, unless that hole went over 4.2 Å away. Where it's over 0.1 eV the lower, those comparisons leave out the other methods' values that involve this charge, as a film's means always do. They leave out those values in every method where HSE06's hole didn't stay at the defect, and r²SCAN's lies over 0.2 eV above one that spread or went elsewhere. A formation energy has the Fermi level at the same method's conduction edge and has Kumagai and Oba's correction for a charge's images. A level (q/q′) is the Fermi level at which those charges' lowest forms tie. Unless they say otherwise, levels are counted from the same method's conduction edge in the perfect cell, with its atoms at rest, so a positive one is in the band. The valence edge is that cell's highest filled level, and a level under it means that the holes would rather be in the band. Two charges' forms may lie at different places, and what is calculated from both then includes the energy of that move. A site that has no such form, as one that traps nothing, has no value. Two sites that lead to one form count once. The methods share their sites, so they can agree on a difference that is only the sites' scatter. At 30 sites of ten such defects in three compositions, r²SCAN's search was repeated with up to twice the starts and other random shakes. Of their 55 forms, 51 kept their energy within 0.05 eV. The other four differed by 0.3 to 0.5 eV (20 to 35% of r²SCAN's mean gap), two each way, so a search can miss a lower form. In cells four times as large, relaxed again in r²SCAN at the lower cutoff and with no new search, 55 formation energies moved by 0.13 eV, and 39 levels by 0.12 (root mean squares; both about 9% of that gap). Those of charged added O, of two holes and of two trapped electrons moved by up to 0.5. One lone hole spread further there. At the same structures, 16 r²SCAN levels differed in VASP by 0.04 eV, and 47 formation energies by 0.08 (root mean squares; 3 and 6% of that gap). From each method's conduction edge, 27 two-electron levels of added O, and of N, F or Cl in an O's place, lay on average 0.60 eV higher in r²SCAN than in the RPA with G₀W₀'s edge, and 0.42 higher in HSE06 (20 and 14% of G₀W₀'s gap). DD-PBE0's and HISS's differed from the RPA's by 2 and 4% of it (root mean squares). No energy or level of this defect in an amorphous film was compared with a measurement, so those and their trends with composition are unchecked. We found no sound measured energy of a peroxide of In, Ga or Zn. In crystals, the enthalpies of making Li₂O₂, SrO₂ and BaO₂ from their metals' oxides and O₂ were compared with measured ones, at 298 K and with r²SCAN's harmonic modes. HSE06's were too high by 0.29 eV for each added O (a root mean square; 49% of their size), which misses our bar of 0.2 eV, DD-PBE0's by 49%, HISS's by 41% and r²SCAN's by 27%. HSE06's changes between metals were off by 17% of the measured changes, within our bar of 50%. In crystalline β-Ga₂O₃ a spin resonance is put down to a hole that traps itself on one O, though that is disputed. r²SCAN's search found none there, which is a miss. HSE06's direct relaxation was added after that, and so doesn't count, but traps one, with its level 0.14 eV (3% of the gap) over the valence edge. HSE06's gap of amorphous InGaZnO₄ is 21% under measured ones, and DD-PBE0's and HISS's are 8 to 9% over."], "members": [{"member": "In:Ga:Zn = 3:1:1, cooled at 10 K/ps", "note": "Over 8 of 8 sites, with a standard error of about 0.06.", "r²SCAN": -1.2, "HSE06": -1.36, "DD-PBE0": -1.7, "HISS": -1.83, "HSE06, relaxed": -1.38}, {"member": "In:Ga:Zn = 3:2:1, cooled at 10 K/ps", "note": "Over 7 of 8 sites, with a standard error of about 0.06.", "r²SCAN": -1.37, "HSE06": -1.54, "DD-PBE0": -1.92, "HISS": -2.03, "HSE06, relaxed": -1.58}], "agreement": {"margin": 0.09, "all methods": {"on_each_member's_sign": {"agree": 2, "disagree": 0}, "on_each_pair's_order": {"agree": 1, "disagree": 0}}, "HSE06 against r²SCAN": {"on_each_member's_sign": {"agree": 2, "disagree": 0}, "on_each_pair's_order": {"agree": 1, "disagree": 0}, "mean_difference": -0.165, "mean_absolute_difference_as_percent_of_the_mean_size": 12.8, "mean_absolute_difference_in_changes_between_members_as_percent_of_their_mean_size": 5.9}, "DD-PBE0 against r²SCAN": {"on_each_member's_sign": {"agree": 2, "disagree": 0}, "on_each_pair's_order": {"agree": 1, "disagree": 0}, "mean_difference": -0.525, "mean_absolute_difference_as_percent_of_the_mean_size": 40.9, "mean_absolute_difference_in_changes_between_members_as_percent_of_their_mean_size": 29.4}, "HISS against r²SCAN": {"on_each_member's_sign": {"agree": 2, "disagree": 0}, "on_each_pair's_order": {"agree": 1, "disagree": 0}, "mean_difference": -0.645, "mean_absolute_difference_as_percent_of_the_mean_size": 50.2, "mean_absolute_difference_in_changes_between_members_as_percent_of_their_mean_size": 17.6}, "HSE06, relaxed against r²SCAN": {"on_each_member's_sign": {"agree": 2, "disagree": 0}, "on_each_pair's_order": {"agree": 1, "disagree": 0}, "mean_difference": -0.195, "mean_absolute_difference_as_percent_of_the_mean_size": 15.2, "mean_absolute_difference_in_changes_between_members_as_percent_of_their_mean_size": 17.6}}}, {"quantity": "the mean over sites of the level (+2/+1) from the conduction edge, in eV", "methods_and_checks": ["Plane-wave PAW DFT in our DFT code, in periodic amorphous cells of about 72 metal atoms that a learned potential quenched and r²SCAN relaxed. r²SCAN found the structures, and the hybrids are single points there. DD-PBE0 has 1/ε∞ of exact exchange, and HISS is a double range-separated hybrid. Each site is an O that was chosen for having the largest share of its cell's highest filled level in r²SCAN. \"HSE06, relaxed\" is no single point, but has each structure converged again in HSE06. At each charge DFT relaxed starting structures about the site. Where a first round of those gave a form of the wanted sort, with an even number of electrons, a learned potential proposed more. The lowest form of that sort was taken, which needn't be the lowest in the cell. Where hops were searched, it then settled, step by step, into any lower minimum that it reaches with its charge kept, either over less than 0.2 eV or, if that minimum is no hop away, by a way no higher than its lowest hop. The film wasn't annealed about it. No atom comes or goes, and charge 0 is the perfect film. At +2 two O are bonded, as a peroxide. The first starts lay within about 3.5 Å of the chosen O, and were followed wherever they relaxed to. At +1 one hole is trapped, within 4.2 Å of the chosen O, and may lie on other atoms. A single hole counts as trapped if two atoms have at least 0.45 of its spin in r²SCAN, by Hirshfeld's moments. r²SCAN tends to spread a hole, and to distort the film too little about it. It may find none where a hybrid would, and the hybrids' single points may bind one too weakly. That, or a missed form, would make the correlation energy U too low. So a hole was also relaxed in HSE06 directly, with the metals pushed back from one O near the defect, and the spin set there. It began from r²SCAN's lowest minimum, or from the form with no hole, and r²SCAN's starts may include its result. In \"HSE06, relaxed\", levels and comparisons between sites take the lower of the two forms, unless that hole went over 4.2 Å away. Where it's over 0.1 eV the lower, those comparisons leave out the other methods' values that involve this charge, as a film's means always do. They leave out those values in every method where HSE06's hole didn't stay at the defect, and r²SCAN's lies over 0.2 eV above one that spread or went elsewhere. A formation energy has the Fermi level at the same method's conduction edge and has Kumagai and Oba's correction for a charge's images. A level (q/q′) is the Fermi level at which those charges' lowest forms tie. Unless they say otherwise, levels are counted from the same method's conduction edge in the perfect cell, with its atoms at rest, so a positive one is in the band. The valence edge is that cell's highest filled level, and a level under it means that the holes would rather be in the band. Two charges' forms may lie at different places, and what is calculated from both then includes the energy of that move. A site that has no such form, as one that traps nothing, has no value. Two sites that lead to one form count once. The methods share their sites, so they can agree on a difference that is only the sites' scatter. At 30 sites of ten such defects in three compositions, r²SCAN's search was repeated with up to twice the starts and other random shakes. Of their 55 forms, 51 kept their energy within 0.05 eV. The other four differed by 0.3 to 0.5 eV (20 to 35% of r²SCAN's mean gap), two each way, so a search can miss a lower form. In cells four times as large, relaxed again in r²SCAN at the lower cutoff and with no new search, 55 formation energies moved by 0.13 eV, and 39 levels by 0.12 (root mean squares; both about 9% of that gap). Those of charged added O, of two holes and of two trapped electrons moved by up to 0.5. One lone hole spread further there. At the same structures, 16 r²SCAN levels differed in VASP by 0.04 eV, and 47 formation energies by 0.08 (root mean squares; 3 and 6% of that gap). From each method's conduction edge, 27 two-electron levels of added O, and of N, F or Cl in an O's place, lay on average 0.60 eV higher in r²SCAN than in the RPA with G₀W₀'s edge, and 0.42 higher in HSE06 (20 and 14% of G₀W₀'s gap). DD-PBE0's and HISS's differed from the RPA's by 2 and 4% of it (root mean squares). No energy or level of this defect in an amorphous film was compared with a measurement, so those and their trends with composition are unchecked. We found no sound measured energy of a peroxide of In, Ga or Zn. In crystals, the enthalpies of making Li₂O₂, SrO₂ and BaO₂ from their metals' oxides and O₂ were compared with measured ones, at 298 K and with r²SCAN's harmonic modes. HSE06's were too high by 0.29 eV for each added O (a root mean square; 49% of their size), which misses our bar of 0.2 eV, DD-PBE0's by 49%, HISS's by 41% and r²SCAN's by 27%. HSE06's changes between metals were off by 17% of the measured changes, within our bar of 50%. In crystalline β-Ga₂O₃ a spin resonance is put down to a hole that traps itself on one O, though that is disputed. r²SCAN's search found none there, which is a miss. HSE06's direct relaxation was added after that, and so doesn't count, but traps one, with its level 0.14 eV (3% of the gap) over the valence edge. HSE06's gap of amorphous InGaZnO₄ is 21% under measured ones, and DD-PBE0's and HISS's are 8 to 9% over."], "members": [{"member": "In:Ga:Zn = 3:1:1, cooled at 10 K/ps", "note": "Over 8 of 8 sites, with a standard error of about 0.08.", "HSE06, relaxed": -1.06}, {"member": "In:Ga:Zn = 3:2:1, cooled at 10 K/ps", "note": "Over 7 of 8 sites, with a standard error of about 0.05.", "HSE06, relaxed": -1.28}]}, {"quantity": "the mean over sites of the level (+1/0) from the conduction edge, in eV", "methods_and_checks": ["Plane-wave PAW DFT in our DFT code, in periodic amorphous cells of about 72 metal atoms that a learned potential quenched and r²SCAN relaxed. r²SCAN found the structures, and the hybrids are single points there. DD-PBE0 has 1/ε∞ of exact exchange, and HISS is a double range-separated hybrid. Each site is an O that was chosen for having the largest share of its cell's highest filled level in r²SCAN. \"HSE06, relaxed\" is no single point, but has each structure converged again in HSE06. At each charge DFT relaxed starting structures about the site. Where a first round of those gave a form of the wanted sort, with an even number of electrons, a learned potential proposed more. The lowest form of that sort was taken, which needn't be the lowest in the cell. Where hops were searched, it then settled, step by step, into any lower minimum that it reaches with its charge kept, either over less than 0.2 eV or, if that minimum is no hop away, by a way no higher than its lowest hop. The film wasn't annealed about it. No atom comes or goes, and charge 0 is the perfect film. At +2 two O are bonded, as a peroxide. The first starts lay within about 3.5 Å of the chosen O, and were followed wherever they relaxed to. At +1 one hole is trapped, within 4.2 Å of the chosen O, and may lie on other atoms. A single hole counts as trapped if two atoms have at least 0.45 of its spin in r²SCAN, by Hirshfeld's moments. r²SCAN tends to spread a hole, and to distort the film too little about it. It may find none where a hybrid would, and the hybrids' single points may bind one too weakly. That, or a missed form, would make the correlation energy U too low. So a hole was also relaxed in HSE06 directly, with the metals pushed back from one O near the defect, and the spin set there. It began from r²SCAN's lowest minimum, or from the form with no hole, and r²SCAN's starts may include its result. In \"HSE06, relaxed\", levels and comparisons between sites take the lower of the two forms, unless that hole went over 4.2 Å away. Where it's over 0.1 eV the lower, those comparisons leave out the other methods' values that involve this charge, as a film's means always do. They leave out those values in every method where HSE06's hole didn't stay at the defect, and r²SCAN's lies over 0.2 eV above one that spread or went elsewhere. A formation energy has the Fermi level at the same method's conduction edge and has Kumagai and Oba's correction for a charge's images. A level (q/q′) is the Fermi level at which those charges' lowest forms tie. Unless they say otherwise, levels are counted from the same method's conduction edge in the perfect cell, with its atoms at rest, so a positive one is in the band. The valence edge is that cell's highest filled level, and a level under it means that the holes would rather be in the band. Two charges' forms may lie at different places, and what is calculated from both then includes the energy of that move. A site that has no such form, as one that traps nothing, has no value. Two sites that lead to one form count once. The methods share their sites, so they can agree on a difference that is only the sites' scatter. At 30 sites of ten such defects in three compositions, r²SCAN's search was repeated with up to twice the starts and other random shakes. Of their 55 forms, 51 kept their energy within 0.05 eV. The other four differed by 0.3 to 0.5 eV (20 to 35% of r²SCAN's mean gap), two each way, so a search can miss a lower form. In cells four times as large, relaxed again in r²SCAN at the lower cutoff and with no new search, 55 formation energies moved by 0.13 eV, and 39 levels by 0.12 (root mean squares; both about 9% of that gap). Those of charged added O, of two holes and of two trapped electrons moved by up to 0.5. One lone hole spread further there. At the same structures, 16 r²SCAN levels differed in VASP by 0.04 eV, and 47 formation energies by 0.08 (root mean squares; 3 and 6% of that gap). From each method's conduction edge, 27 two-electron levels of added O, and of N, F or Cl in an O's place, lay on average 0.60 eV higher in r²SCAN than in the RPA with G₀W₀'s edge, and 0.42 higher in HSE06 (20 and 14% of G₀W₀'s gap). DD-PBE0's and HISS's differed from the RPA's by 2 and 4% of it (root mean squares). No energy or level of this defect in an amorphous film was compared with a measurement, so those and their trends with composition are unchecked. We found no sound measured energy of a peroxide of In, Ga or Zn. In crystals, the enthalpies of making Li₂O₂, SrO₂ and BaO₂ from their metals' oxides and O₂ were compared with measured ones, at 298 K and with r²SCAN's harmonic modes. HSE06's were too high by 0.29 eV for each added O (a root mean square; 49% of their size), which misses our bar of 0.2 eV, DD-PBE0's by 49%, HISS's by 41% and r²SCAN's by 27%. HSE06's changes between metals were off by 17% of the measured changes, within our bar of 50%. In crystalline β-Ga₂O₃ a spin resonance is put down to a hole that traps itself on one O, though that is disputed. r²SCAN's search found none there, which is a miss. HSE06's direct relaxation was added after that, and so doesn't count, but traps one, with its level 0.14 eV (3% of the gap) over the valence edge. HSE06's gap of amorphous InGaZnO₄ is 21% under measured ones, and DD-PBE0's and HISS's are 8 to 9% over."], "members": [{"member": "In:Ga:Zn = 3:1:1, cooled at 10 K/ps", "note": "Over 8 of 8 sites, with a standard error of about 0.08.", "HSE06, relaxed": -1.69}, {"member": "In:Ga:Zn = 3:2:1, cooled at 10 K/ps", "note": "Over 8 of 8 sites, with a standard error of about 0.08.", "HSE06, relaxed": -1.88}]}, {"quantity": "the mean over sites of the level (+2/0) over the valence edge, in eV", "methods_and_checks": ["Plane-wave PAW DFT in our DFT code, in periodic amorphous cells of about 72 metal atoms that a learned potential quenched and r²SCAN relaxed. r²SCAN found the structures, and the hybrids are single points there. DD-PBE0 has 1/ε∞ of exact exchange, and HISS is a double range-separated hybrid. Each site is an O that was chosen for having the largest share of its cell's highest filled level in r²SCAN. \"HSE06, relaxed\" is no single point, but has each structure converged again in HSE06. At each charge DFT relaxed starting structures about the site. Where a first round of those gave a form of the wanted sort, with an even number of electrons, a learned potential proposed more. The lowest form of that sort was taken, which needn't be the lowest in the cell. Where hops were searched, it then settled, step by step, into any lower minimum that it reaches with its charge kept, either over less than 0.2 eV or, if that minimum is no hop away, by a way no higher than its lowest hop. The film wasn't annealed about it. No atom comes or goes, and charge 0 is the perfect film. At +2 two O are bonded, as a peroxide. The first starts lay within about 3.5 Å of the chosen O, and were followed wherever they relaxed to. At +1 one hole is trapped, within 4.2 Å of the chosen O, and may lie on other atoms. A single hole counts as trapped if two atoms have at least 0.45 of its spin in r²SCAN, by Hirshfeld's moments. r²SCAN tends to spread a hole, and to distort the film too little about it. It may find none where a hybrid would, and the hybrids' single points may bind one too weakly. That, or a missed form, would make the correlation energy U too low. So a hole was also relaxed in HSE06 directly, with the metals pushed back from one O near the defect, and the spin set there. It began from r²SCAN's lowest minimum, or from the form with no hole, and r²SCAN's starts may include its result. In \"HSE06, relaxed\", levels and comparisons between sites take the lower of the two forms, unless that hole went over 4.2 Å away. Where it's over 0.1 eV the lower, those comparisons leave out the other methods' values that involve this charge, as a film's means always do. They leave out those values in every method where HSE06's hole didn't stay at the defect, and r²SCAN's lies over 0.2 eV above one that spread or went elsewhere. A formation energy has the Fermi level at the same method's conduction edge and has Kumagai and Oba's correction for a charge's images. A level (q/q′) is the Fermi level at which those charges' lowest forms tie. Unless they say otherwise, levels are counted from the same method's conduction edge in the perfect cell, with its atoms at rest, so a positive one is in the band. The valence edge is that cell's highest filled level, and a level under it means that the holes would rather be in the band. Two charges' forms may lie at different places, and what is calculated from both then includes the energy of that move. A site that has no such form, as one that traps nothing, has no value. Two sites that lead to one form count once. The methods share their sites, so they can agree on a difference that is only the sites' scatter. At 30 sites of ten such defects in three compositions, r²SCAN's search was repeated with up to twice the starts and other random shakes. Of their 55 forms, 51 kept their energy within 0.05 eV. The other four differed by 0.3 to 0.5 eV (20 to 35% of r²SCAN's mean gap), two each way, so a search can miss a lower form. In cells four times as large, relaxed again in r²SCAN at the lower cutoff and with no new search, 55 formation energies moved by 0.13 eV, and 39 levels by 0.12 (root mean squares; both about 9% of that gap). Those of charged added O, of two holes and of two trapped electrons moved by up to 0.5. One lone hole spread further there. At the same structures, 16 r²SCAN levels differed in VASP by 0.04 eV, and 47 formation energies by 0.08 (root mean squares; 3 and 6% of that gap). From each method's conduction edge, 27 two-electron levels of added O, and of N, F or Cl in an O's place, lay on average 0.60 eV higher in r²SCAN than in the RPA with G₀W₀'s edge, and 0.42 higher in HSE06 (20 and 14% of G₀W₀'s gap). DD-PBE0's and HISS's differed from the RPA's by 2 and 4% of it (root mean squares). No energy or level of this defect in an amorphous film was compared with a measurement, so those and their trends with composition are unchecked. We found no sound measured energy of a peroxide of In, Ga or Zn. In crystals, the enthalpies of making Li₂O₂, SrO₂ and BaO₂ from their metals' oxides and O₂ were compared with measured ones, at 298 K and with r²SCAN's harmonic modes. HSE06's were too high by 0.29 eV for each added O (a root mean square; 49% of their size), which misses our bar of 0.2 eV, DD-PBE0's by 49%, HISS's by 41% and r²SCAN's by 27%. HSE06's changes between metals were off by 17% of the measured changes, within our bar of 50%. In crystalline β-Ga₂O₃ a spin resonance is put down to a hole that traps itself on one O, though that is disputed. r²SCAN's search found none there, which is a miss. HSE06's direct relaxation was added after that, and so doesn't count, but traps one, with its level 0.14 eV (3% of the gap) over the valence edge. HSE06's gap of amorphous InGaZnO₄ is 21% under measured ones, and DD-PBE0's and HISS's are 8 to 9% over."], "members": [{"member": "In:Ga:Zn = 3:1:1, cooled at 10 K/ps", "note": "Over 8 of 8 sites, with a standard error of about 0.04.", "r²SCAN": -0.04, "HSE06": 0.86, "DD-PBE0": 1.3, "HISS": 1.29, "HSE06, relaxed": 0.92}, {"member": "In:Ga:Zn = 3:2:1, cooled at 10 K/ps", "note": "Over 7 of 8 sites, with a standard error of about 0.07.", "r²SCAN": -0.01, "HSE06": 0.9, "DD-PBE0": 1.38, "HISS": 1.34, "HSE06, relaxed": 0.94}], "agreement": {"margin": 0.09, "all methods": {"on_each_member's_sign": {"agree": 0, "disagree": 0, "too_close_to_tell": 2}, "on_each_pair's_order": {"agree": 0, "disagree": 0, "too_close_to_tell": 1}}, "HSE06 against r²SCAN": {"on_each_member's_sign": {"agree": 0, "disagree": 0, "too_close_to_tell": 2}, "on_each_pair's_order": {"agree": 0, "disagree": 0, "too_close_to_tell": 1}, "mean_difference": 0.905, "mean_absolute_difference_as_percent_of_the_mean_size": null, "mean_absolute_difference_in_changes_between_members_as_percent_of_their_mean_size": null}, "DD-PBE0 against r²SCAN": {"on_each_member's_sign": {"agree": 0, "disagree": 0, "too_close_to_tell": 2}, "on_each_pair's_order": {"agree": 0, "disagree": 0, "too_close_to_tell": 1}, "mean_difference": 1.36, "mean_absolute_difference_as_percent_of_the_mean_size": null, "mean_absolute_difference_in_changes_between_members_as_percent_of_their_mean_size": null}, "HISS against r²SCAN": {"on_each_member's_sign": {"agree": 0, "disagree": 0, "too_close_to_tell": 2}, "on_each_pair's_order": {"agree": 0, "disagree": 0, "too_close_to_tell": 1}, "mean_difference": 1.34, "mean_absolute_difference_as_percent_of_the_mean_size": null, "mean_absolute_difference_in_changes_between_members_as_percent_of_their_mean_size": null}, "HSE06, relaxed against r²SCAN": {"on_each_member's_sign": {"agree": 0, "disagree": 0, "too_close_to_tell": 2}, "on_each_pair's_order": {"agree": 0, "disagree": 0, "too_close_to_tell": 1}, "mean_difference": 0.955, "mean_absolute_difference_as_percent_of_the_mean_size": null, "mean_absolute_difference_in_changes_between_members_as_percent_of_their_mean_size": null}}}, {"quantity": "the mean over sites of the level (+2/+1) over the valence edge, in eV", "methods_and_checks": ["Plane-wave PAW DFT in our DFT code, in periodic amorphous cells of about 72 metal atoms that a learned potential quenched and r²SCAN relaxed. r²SCAN found the structures, and the hybrids are single points there. DD-PBE0 has 1/ε∞ of exact exchange, and HISS is a double range-separated hybrid. Each site is an O that was chosen for having the largest share of its cell's highest filled level in r²SCAN. \"HSE06, relaxed\" is no single point, but has each structure converged again in HSE06. At each charge DFT relaxed starting structures about the site. Where a first round of those gave a form of the wanted sort, with an even number of electrons, a learned potential proposed more. The lowest form of that sort was taken, which needn't be the lowest in the cell. Where hops were searched, it then settled, step by step, into any lower minimum that it reaches with its charge kept, either over less than 0.2 eV or, if that minimum is no hop away, by a way no higher than its lowest hop. The film wasn't annealed about it. No atom comes or goes, and charge 0 is the perfect film. At +2 two O are bonded, as a peroxide. The first starts lay within about 3.5 Å of the chosen O, and were followed wherever they relaxed to. At +1 one hole is trapped, within 4.2 Å of the chosen O, and may lie on other atoms. A single hole counts as trapped if two atoms have at least 0.45 of its spin in r²SCAN, by Hirshfeld's moments. r²SCAN tends to spread a hole, and to distort the film too little about it. It may find none where a hybrid would, and the hybrids' single points may bind one too weakly. That, or a missed form, would make the correlation energy U too low. So a hole was also relaxed in HSE06 directly, with the metals pushed back from one O near the defect, and the spin set there. It began from r²SCAN's lowest minimum, or from the form with no hole, and r²SCAN's starts may include its result. In \"HSE06, relaxed\", levels and comparisons between sites take the lower of the two forms, unless that hole went over 4.2 Å away. Where it's over 0.1 eV the lower, those comparisons leave out the other methods' values that involve this charge, as a film's means always do. They leave out those values in every method where HSE06's hole didn't stay at the defect, and r²SCAN's lies over 0.2 eV above one that spread or went elsewhere. A formation energy has the Fermi level at the same method's conduction edge and has Kumagai and Oba's correction for a charge's images. A level (q/q′) is the Fermi level at which those charges' lowest forms tie. Unless they say otherwise, levels are counted from the same method's conduction edge in the perfect cell, with its atoms at rest, so a positive one is in the band. The valence edge is that cell's highest filled level, and a level under it means that the holes would rather be in the band. Two charges' forms may lie at different places, and what is calculated from both then includes the energy of that move. A site that has no such form, as one that traps nothing, has no value. Two sites that lead to one form count once. The methods share their sites, so they can agree on a difference that is only the sites' scatter. At 30 sites of ten such defects in three compositions, r²SCAN's search was repeated with up to twice the starts and other random shakes. Of their 55 forms, 51 kept their energy within 0.05 eV. The other four differed by 0.3 to 0.5 eV (20 to 35% of r²SCAN's mean gap), two each way, so a search can miss a lower form. In cells four times as large, relaxed again in r²SCAN at the lower cutoff and with no new search, 55 formation energies moved by 0.13 eV, and 39 levels by 0.12 (root mean squares; both about 9% of that gap). Those of charged added O, of two holes and of two trapped electrons moved by up to 0.5. One lone hole spread further there. At the same structures, 16 r²SCAN levels differed in VASP by 0.04 eV, and 47 formation energies by 0.08 (root mean squares; 3 and 6% of that gap). From each method's conduction edge, 27 two-electron levels of added O, and of N, F or Cl in an O's place, lay on average 0.60 eV higher in r²SCAN than in the RPA with G₀W₀'s edge, and 0.42 higher in HSE06 (20 and 14% of G₀W₀'s gap). DD-PBE0's and HISS's differed from the RPA's by 2 and 4% of it (root mean squares). No energy or level of this defect in an amorphous film was compared with a measurement, so those and their trends with composition are unchecked. We found no sound measured energy of a peroxide of In, Ga or Zn. In crystals, the enthalpies of making Li₂O₂, SrO₂ and BaO₂ from their metals' oxides and O₂ were compared with measured ones, at 298 K and with r²SCAN's harmonic modes. HSE06's were too high by 0.29 eV for each added O (a root mean square; 49% of their size), which misses our bar of 0.2 eV, DD-PBE0's by 49%, HISS's by 41% and r²SCAN's by 27%. HSE06's changes between metals were off by 17% of the measured changes, within our bar of 50%. In crystalline β-Ga₂O₃ a spin resonance is put down to a hole that traps itself on one O, though that is disputed. r²SCAN's search found none there, which is a miss. HSE06's direct relaxation was added after that, and so doesn't count, but traps one, with its level 0.14 eV (3% of the gap) over the valence edge. HSE06's gap of amorphous InGaZnO₄ is 21% under measured ones, and DD-PBE0's and HISS's are 8 to 9% over."], "members": [{"member": "In:Ga:Zn = 3:1:1, cooled at 10 K/ps", "note": "Over 8 of 8 sites, with a standard error of about 0.10.", "HSE06, relaxed": 1.23}, {"member": "In:Ga:Zn = 3:2:1, cooled at 10 K/ps", "note": "Over 7 of 8 sites, with a standard error of about 0.06.", "HSE06, relaxed": 1.23}]}, {"quantity": "the mean over sites of the level (+1/0) over the valence edge, in eV", "methods_and_checks": ["Plane-wave PAW DFT in our DFT code, in periodic amorphous cells of about 72 metal atoms that a learned potential quenched and r²SCAN relaxed. r²SCAN found the structures, and the hybrids are single points there. DD-PBE0 has 1/ε∞ of exact exchange, and HISS is a double range-separated hybrid. Each site is an O that was chosen for having the largest share of its cell's highest filled level in r²SCAN. \"HSE06, relaxed\" is no single point, but has each structure converged again in HSE06. At each charge DFT relaxed starting structures about the site. Where a first round of those gave a form of the wanted sort, with an even number of electrons, a learned potential proposed more. The lowest form of that sort was taken, which needn't be the lowest in the cell. Where hops were searched, it then settled, step by step, into any lower minimum that it reaches with its charge kept, either over less than 0.2 eV or, if that minimum is no hop away, by a way no higher than its lowest hop. The film wasn't annealed about it. No atom comes or goes, and charge 0 is the perfect film. At +2 two O are bonded, as a peroxide. The first starts lay within about 3.5 Å of the chosen O, and were followed wherever they relaxed to. At +1 one hole is trapped, within 4.2 Å of the chosen O, and may lie on other atoms. A single hole counts as trapped if two atoms have at least 0.45 of its spin in r²SCAN, by Hirshfeld's moments. r²SCAN tends to spread a hole, and to distort the film too little about it. It may find none where a hybrid would, and the hybrids' single points may bind one too weakly. That, or a missed form, would make the correlation energy U too low. So a hole was also relaxed in HSE06 directly, with the metals pushed back from one O near the defect, and the spin set there. It began from r²SCAN's lowest minimum, or from the form with no hole, and r²SCAN's starts may include its result. In \"HSE06, relaxed\", levels and comparisons between sites take the lower of the two forms, unless that hole went over 4.2 Å away. Where it's over 0.1 eV the lower, those comparisons leave out the other methods' values that involve this charge, as a film's means always do. They leave out those values in every method where HSE06's hole didn't stay at the defect, and r²SCAN's lies over 0.2 eV above one that spread or went elsewhere. A formation energy has the Fermi level at the same method's conduction edge and has Kumagai and Oba's correction for a charge's images. A level (q/q′) is the Fermi level at which those charges' lowest forms tie. Unless they say otherwise, levels are counted from the same method's conduction edge in the perfect cell, with its atoms at rest, so a positive one is in the band. The valence edge is that cell's highest filled level, and a level under it means that the holes would rather be in the band. Two charges' forms may lie at different places, and what is calculated from both then includes the energy of that move. A site that has no such form, as one that traps nothing, has no value. Two sites that lead to one form count once. The methods share their sites, so they can agree on a difference that is only the sites' scatter. At 30 sites of ten such defects in three compositions, r²SCAN's search was repeated with up to twice the starts and other random shakes. Of their 55 forms, 51 kept their energy within 0.05 eV. The other four differed by 0.3 to 0.5 eV (20 to 35% of r²SCAN's mean gap), two each way, so a search can miss a lower form. In cells four times as large, relaxed again in r²SCAN at the lower cutoff and with no new search, 55 formation energies moved by 0.13 eV, and 39 levels by 0.12 (root mean squares; both about 9% of that gap). Those of charged added O, of two holes and of two trapped electrons moved by up to 0.5. One lone hole spread further there. At the same structures, 16 r²SCAN levels differed in VASP by 0.04 eV, and 47 formation energies by 0.08 (root mean squares; 3 and 6% of that gap). From each method's conduction edge, 27 two-electron levels of added O, and of N, F or Cl in an O's place, lay on average 0.60 eV higher in r²SCAN than in the RPA with G₀W₀'s edge, and 0.42 higher in HSE06 (20 and 14% of G₀W₀'s gap). DD-PBE0's and HISS's differed from the RPA's by 2 and 4% of it (root mean squares). No energy or level of this defect in an amorphous film was compared with a measurement, so those and their trends with composition are unchecked. We found no sound measured energy of a peroxide of In, Ga or Zn. In crystals, the enthalpies of making Li₂O₂, SrO₂ and BaO₂ from their metals' oxides and O₂ were compared with measured ones, at 298 K and with r²SCAN's harmonic modes. HSE06's were too high by 0.29 eV for each added O (a root mean square; 49% of their size), which misses our bar of 0.2 eV, DD-PBE0's by 49%, HISS's by 41% and r²SCAN's by 27%. HSE06's changes between metals were off by 17% of the measured changes, within our bar of 50%. In crystalline β-Ga₂O₃ a spin resonance is put down to a hole that traps itself on one O, though that is disputed. r²SCAN's search found none there, which is a miss. HSE06's direct relaxation was added after that, and so doesn't count, but traps one, with its level 0.14 eV (3% of the gap) over the valence edge. HSE06's gap of amorphous InGaZnO₄ is 21% under measured ones, and DD-PBE0's and HISS's are 8 to 9% over."], "members": [{"member": "In:Ga:Zn = 3:1:1, cooled at 10 K/ps", "note": "Over 8 of 8 sites, with a standard error of about 0.05.", "HSE06, relaxed": 0.6}, {"member": "In:Ga:Zn = 3:2:1, cooled at 10 K/ps", "note": "Over 8 of 8 sites, with a standard error of about 0.08.", "HSE06, relaxed": 0.61}]}, {"quantity": "the mean over sites of the correlation energy U, which is the second electron's level less the first's, in eV", "methods_and_checks": ["Plane-wave PAW DFT in our DFT code, in periodic amorphous cells of about 72 metal atoms that a learned potential quenched and r²SCAN relaxed. r²SCAN found the structures, and the hybrids are single points there. DD-PBE0 has 1/ε∞ of exact exchange, and HISS is a double range-separated hybrid. Each site is an O that was chosen for having the largest share of its cell's highest filled level in r²SCAN. \"HSE06, relaxed\" is no single point, but has each structure converged again in HSE06. At each charge DFT relaxed starting structures about the site. Where a first round of those gave a form of the wanted sort, with an even number of electrons, a learned potential proposed more. The lowest form of that sort was taken, which needn't be the lowest in the cell. Where hops were searched, it then settled, step by step, into any lower minimum that it reaches with its charge kept, either over less than 0.2 eV or, if that minimum is no hop away, by a way no higher than its lowest hop. The film wasn't annealed about it. No atom comes or goes, and charge 0 is the perfect film. At +2 two O are bonded, as a peroxide. The first starts lay within about 3.5 Å of the chosen O, and were followed wherever they relaxed to. At +1 one hole is trapped, within 4.2 Å of the chosen O, and may lie on other atoms. A single hole counts as trapped if two atoms have at least 0.45 of its spin in r²SCAN, by Hirshfeld's moments. r²SCAN tends to spread a hole, and to distort the film too little about it. It may find none where a hybrid would, and the hybrids' single points may bind one too weakly. That, or a missed form, would make the correlation energy U too low. So a hole was also relaxed in HSE06 directly, with the metals pushed back from one O near the defect, and the spin set there. It began from r²SCAN's lowest minimum, or from the form with no hole, and r²SCAN's starts may include its result. In \"HSE06, relaxed\", levels and comparisons between sites take the lower of the two forms, unless that hole went over 4.2 Å away. Where it's over 0.1 eV the lower, those comparisons leave out the other methods' values that involve this charge, as a film's means always do. They leave out those values in every method where HSE06's hole didn't stay at the defect, and r²SCAN's lies over 0.2 eV above one that spread or went elsewhere. A formation energy has the Fermi level at the same method's conduction edge and has Kumagai and Oba's correction for a charge's images. A level (q/q′) is the Fermi level at which those charges' lowest forms tie. Unless they say otherwise, levels are counted from the same method's conduction edge in the perfect cell, with its atoms at rest, so a positive one is in the band. The valence edge is that cell's highest filled level, and a level under it means that the holes would rather be in the band. Two charges' forms may lie at different places, and what is calculated from both then includes the energy of that move. A site that has no such form, as one that traps nothing, has no value. Two sites that lead to one form count once. The methods share their sites, so they can agree on a difference that is only the sites' scatter. At 30 sites of ten such defects in three compositions, r²SCAN's search was repeated with up to twice the starts and other random shakes. Of their 55 forms, 51 kept their energy within 0.05 eV. The other four differed by 0.3 to 0.5 eV (20 to 35% of r²SCAN's mean gap), two each way, so a search can miss a lower form. In cells four times as large, relaxed again in r²SCAN at the lower cutoff and with no new search, 55 formation energies moved by 0.13 eV, and 39 levels by 0.12 (root mean squares; both about 9% of that gap). Those of charged added O, of two holes and of two trapped electrons moved by up to 0.5. One lone hole spread further there. At the same structures, 16 r²SCAN levels differed in VASP by 0.04 eV, and 47 formation energies by 0.08 (root mean squares; 3 and 6% of that gap). From each method's conduction edge, 27 two-electron levels of added O, and of N, F or Cl in an O's place, lay on average 0.60 eV higher in r²SCAN than in the RPA with G₀W₀'s edge, and 0.42 higher in HSE06 (20 and 14% of G₀W₀'s gap). DD-PBE0's and HISS's differed from the RPA's by 2 and 4% of it (root mean squares). No energy or level of this defect in an amorphous film was compared with a measurement, so those and their trends with composition are unchecked. We found no sound measured energy of a peroxide of In, Ga or Zn. In crystals, the enthalpies of making Li₂O₂, SrO₂ and BaO₂ from their metals' oxides and O₂ were compared with measured ones, at 298 K and with r²SCAN's harmonic modes. HSE06's were too high by 0.29 eV for each added O (a root mean square; 49% of their size), which misses our bar of 0.2 eV, DD-PBE0's by 49%, HISS's by 41% and r²SCAN's by 27%. HSE06's changes between metals were off by 17% of the measured changes, within our bar of 50%. In crystalline β-Ga₂O₃ a spin resonance is put down to a hole that traps itself on one O, though that is disputed. r²SCAN's search found none there, which is a miss. HSE06's direct relaxation was added after that, and so doesn't count, but traps one, with its level 0.14 eV (3% of the gap) over the valence edge. HSE06's gap of amorphous InGaZnO₄ is 21% under measured ones, and DD-PBE0's and HISS's are 8 to 9% over."], "members": [{"member": "In:Ga:Zn = 3:1:1, cooled at 10 K/ps", "note": "Over 8 of 8 sites, with a standard error of about 0.12.", "HSE06, relaxed": -0.63}, {"member": "In:Ga:Zn = 3:2:1, cooled at 10 K/ps", "note": "Over 7 of 8 sites, with a standard error of about 0.08.", "HSE06, relaxed": -0.6}]}, {"quantity": "the mean over sites of the formation energy at charge +2, in eV", "methods_and_checks": ["Plane-wave PAW DFT in our DFT code, in periodic amorphous cells of about 72 metal atoms that a learned potential quenched and r²SCAN relaxed. r²SCAN found the structures, and the hybrids are single points there. DD-PBE0 has 1/ε∞ of exact exchange, and HISS is a double range-separated hybrid. Each site is an O that was chosen for having the largest share of its cell's highest filled level in r²SCAN. \"HSE06, relaxed\" is no single point, but has each structure converged again in HSE06. At each charge DFT relaxed starting structures about the site. Where a first round of those gave a form of the wanted sort, with an even number of electrons, a learned potential proposed more. The lowest form of that sort was taken, which needn't be the lowest in the cell. Where hops were searched, it then settled, step by step, into any lower minimum that it reaches with its charge kept, either over less than 0.2 eV or, if that minimum is no hop away, by a way no higher than its lowest hop. The film wasn't annealed about it. No atom comes or goes, and charge 0 is the perfect film. At +2 two O are bonded, as a peroxide. The first starts lay within about 3.5 Å of the chosen O, and were followed wherever they relaxed to. At +1 one hole is trapped, within 4.2 Å of the chosen O, and may lie on other atoms. A single hole counts as trapped if two atoms have at least 0.45 of its spin in r²SCAN, by Hirshfeld's moments. r²SCAN tends to spread a hole, and to distort the film too little about it. It may find none where a hybrid would, and the hybrids' single points may bind one too weakly. That, or a missed form, would make the correlation energy U too low. So a hole was also relaxed in HSE06 directly, with the metals pushed back from one O near the defect, and the spin set there. It began from r²SCAN's lowest minimum, or from the form with no hole, and r²SCAN's starts may include its result. In \"HSE06, relaxed\", levels and comparisons between sites take the lower of the two forms, unless that hole went over 4.2 Å away. Where it's over 0.1 eV the lower, those comparisons leave out the other methods' values that involve this charge, as a film's means always do. They leave out those values in every method where HSE06's hole didn't stay at the defect, and r²SCAN's lies over 0.2 eV above one that spread or went elsewhere. A formation energy has the Fermi level at the same method's conduction edge and has Kumagai and Oba's correction for a charge's images. A level (q/q′) is the Fermi level at which those charges' lowest forms tie. Unless they say otherwise, levels are counted from the same method's conduction edge in the perfect cell, with its atoms at rest, so a positive one is in the band. The valence edge is that cell's highest filled level, and a level under it means that the holes would rather be in the band. Two charges' forms may lie at different places, and what is calculated from both then includes the energy of that move. A site that has no such form, as one that traps nothing, has no value. Two sites that lead to one form count once. The methods share their sites, so they can agree on a difference that is only the sites' scatter. At 30 sites of ten such defects in three compositions, r²SCAN's search was repeated with up to twice the starts and other random shakes. Of their 55 forms, 51 kept their energy within 0.05 eV. The other four differed by 0.3 to 0.5 eV (20 to 35% of r²SCAN's mean gap), two each way, so a search can miss a lower form. In cells four times as large, relaxed again in r²SCAN at the lower cutoff and with no new search, 55 formation energies moved by 0.13 eV, and 39 levels by 0.12 (root mean squares; both about 9% of that gap). Those of charged added O, of two holes and of two trapped electrons moved by up to 0.5. One lone hole spread further there. At the same structures, 16 r²SCAN levels differed in VASP by 0.04 eV, and 47 formation energies by 0.08 (root mean squares; 3 and 6% of that gap). From each method's conduction edge, 27 two-electron levels of added O, and of N, F or Cl in an O's place, lay on average 0.60 eV higher in r²SCAN than in the RPA with G₀W₀'s edge, and 0.42 higher in HSE06 (20 and 14% of G₀W₀'s gap). DD-PBE0's and HISS's differed from the RPA's by 2 and 4% of it (root mean squares). No energy or level of this defect in an amorphous film was compared with a measurement, so those and their trends with composition are unchecked. We found no sound measured energy of a peroxide of In, Ga or Zn. In crystals, the enthalpies of making Li₂O₂, SrO₂ and BaO₂ from their metals' oxides and O₂ were compared with measured ones, at 298 K and with r²SCAN's harmonic modes. HSE06's were too high by 0.29 eV for each added O (a root mean square; 49% of their size), which misses our bar of 0.2 eV, DD-PBE0's by 49%, HISS's by 41% and r²SCAN's by 27%. HSE06's changes between metals were off by 17% of the measured changes, within our bar of 50%. In crystalline β-Ga₂O₃ a spin resonance is put down to a hole that traps itself on one O, though that is disputed. r²SCAN's search found none there, which is a miss. HSE06's direct relaxation was added after that, and so doesn't count, but traps one, with its level 0.14 eV (3% of the gap) over the valence edge. HSE06's gap of amorphous InGaZnO₄ is 21% under measured ones, and DD-PBE0's and HISS's are 8 to 9% over."], "members": [{"member": "In:Ga:Zn = 3:1:1, cooled at 10 K/ps", "note": "Over 8 of 8 sites, with a standard error of about 0.12.", "r²SCAN": 2.4, "HSE06": 2.71, "DD-PBE0": 3.41, "HISS": 3.66, "HSE06, relaxed": 2.76}, {"member": "In:Ga:Zn = 3:2:1, cooled at 10 K/ps", "note": "Over 7 of 8 sites, with a standard error of about 0.13.", "r²SCAN": 2.73, "HSE06": 3.09, "DD-PBE0": 3.85, "HISS": 4.07, "HSE06, relaxed": 3.16}], "agreement": {"margin": 0.18, "all methods": {"on_each_member's_sign": {"agree": 2, "disagree": 0}, "on_each_pair's_order": {"agree": 1, "disagree": 0}}, "HSE06 against r²SCAN": {"on_each_member's_sign": {"agree": 2, "disagree": 0}, "on_each_pair's_order": {"agree": 1, "disagree": 0}, "mean_difference": 0.335, "mean_absolute_difference_as_percent_of_the_mean_size": 13.1, "mean_absolute_difference_in_changes_between_members_as_percent_of_their_mean_size": 15.2}, "DD-PBE0 against r²SCAN": {"on_each_member's_sign": {"agree": 2, "disagree": 0}, "on_each_pair's_order": {"agree": 1, "disagree": 0}, "mean_difference": 1.07, "mean_absolute_difference_as_percent_of_the_mean_size": 41.5, "mean_absolute_difference_in_changes_between_members_as_percent_of_their_mean_size": 33.3}, "HISS against r²SCAN": {"on_each_member's_sign": {"agree": 2, "disagree": 0}, "on_each_pair's_order": {"agree": 1, "disagree": 0}, "mean_difference": 1.3, "mean_absolute_difference_as_percent_of_the_mean_size": 50.7, "mean_absolute_difference_in_changes_between_members_as_percent_of_their_mean_size": 24.2}, "HSE06, relaxed against r²SCAN": {"on_each_member's_sign": {"agree": 2, "disagree": 0}, "on_each_pair's_order": {"agree": 1, "disagree": 0}, "mean_difference": 0.395, "mean_absolute_difference_as_percent_of_the_mean_size": 15.4, "mean_absolute_difference_in_changes_between_members_as_percent_of_their_mean_size": 21.2}}}, {"quantity": "the mean over sites of the formation energy at charge +1, in eV", "methods_and_checks": ["Plane-wave PAW DFT in our DFT code, in periodic amorphous cells of about 72 metal atoms that a learned potential quenched and r²SCAN relaxed. r²SCAN found the structures, and the hybrids are single points there. DD-PBE0 has 1/ε∞ of exact exchange, and HISS is a double range-separated hybrid. Each site is an O that was chosen for having the largest share of its cell's highest filled level in r²SCAN. \"HSE06, relaxed\" is no single point, but has each structure converged again in HSE06. At each charge DFT relaxed starting structures about the site. Where a first round of those gave a form of the wanted sort, with an even number of electrons, a learned potential proposed more. The lowest form of that sort was taken, which needn't be the lowest in the cell. Where hops were searched, it then settled, step by step, into any lower minimum that it reaches with its charge kept, either over less than 0.2 eV or, if that minimum is no hop away, by a way no higher than its lowest hop. The film wasn't annealed about it. No atom comes or goes, and charge 0 is the perfect film. At +2 two O are bonded, as a peroxide. The first starts lay within about 3.5 Å of the chosen O, and were followed wherever they relaxed to. At +1 one hole is trapped, within 4.2 Å of the chosen O, and may lie on other atoms. A single hole counts as trapped if two atoms have at least 0.45 of its spin in r²SCAN, by Hirshfeld's moments. r²SCAN tends to spread a hole, and to distort the film too little about it. It may find none where a hybrid would, and the hybrids' single points may bind one too weakly. That, or a missed form, would make the correlation energy U too low. So a hole was also relaxed in HSE06 directly, with the metals pushed back from one O near the defect, and the spin set there. It began from r²SCAN's lowest minimum, or from the form with no hole, and r²SCAN's starts may include its result. In \"HSE06, relaxed\", levels and comparisons between sites take the lower of the two forms, unless that hole went over 4.2 Å away. Where it's over 0.1 eV the lower, those comparisons leave out the other methods' values that involve this charge, as a film's means always do. They leave out those values in every method where HSE06's hole didn't stay at the defect, and r²SCAN's lies over 0.2 eV above one that spread or went elsewhere. A formation energy has the Fermi level at the same method's conduction edge and has Kumagai and Oba's correction for a charge's images. A level (q/q′) is the Fermi level at which those charges' lowest forms tie. Unless they say otherwise, levels are counted from the same method's conduction edge in the perfect cell, with its atoms at rest, so a positive one is in the band. The valence edge is that cell's highest filled level, and a level under it means that the holes would rather be in the band. Two charges' forms may lie at different places, and what is calculated from both then includes the energy of that move. A site that has no such form, as one that traps nothing, has no value. Two sites that lead to one form count once. The methods share their sites, so they can agree on a difference that is only the sites' scatter. At 30 sites of ten such defects in three compositions, r²SCAN's search was repeated with up to twice the starts and other random shakes. Of their 55 forms, 51 kept their energy within 0.05 eV. The other four differed by 0.3 to 0.5 eV (20 to 35% of r²SCAN's mean gap), two each way, so a search can miss a lower form. In cells four times as large, relaxed again in r²SCAN at the lower cutoff and with no new search, 55 formation energies moved by 0.13 eV, and 39 levels by 0.12 (root mean squares; both about 9% of that gap). Those of charged added O, of two holes and of two trapped electrons moved by up to 0.5. One lone hole spread further there. At the same structures, 16 r²SCAN levels differed in VASP by 0.04 eV, and 47 formation energies by 0.08 (root mean squares; 3 and 6% of that gap). From each method's conduction edge, 27 two-electron levels of added O, and of N, F or Cl in an O's place, lay on average 0.60 eV higher in r²SCAN than in the RPA with G₀W₀'s edge, and 0.42 higher in HSE06 (20 and 14% of G₀W₀'s gap). DD-PBE0's and HISS's differed from the RPA's by 2 and 4% of it (root mean squares). No energy or level of this defect in an amorphous film was compared with a measurement, so those and their trends with composition are unchecked. We found no sound measured energy of a peroxide of In, Ga or Zn. In crystals, the enthalpies of making Li₂O₂, SrO₂ and BaO₂ from their metals' oxides and O₂ were compared with measured ones, at 298 K and with r²SCAN's harmonic modes. HSE06's were too high by 0.29 eV for each added O (a root mean square; 49% of their size), which misses our bar of 0.2 eV, DD-PBE0's by 49%, HISS's by 41% and r²SCAN's by 27%. HSE06's changes between metals were off by 17% of the measured changes, within our bar of 50%. In crystalline β-Ga₂O₃ a spin resonance is put down to a hole that traps itself on one O, though that is disputed. r²SCAN's search found none there, which is a miss. HSE06's direct relaxation was added after that, and so doesn't count, but traps one, with its level 0.14 eV (3% of the gap) over the valence edge. HSE06's gap of amorphous InGaZnO₄ is 21% under measured ones, and DD-PBE0's and HISS's are 8 to 9% over."], "members": [{"member": "In:Ga:Zn = 3:1:1, cooled at 10 K/ps", "note": "Over 8 of 8 sites, with a standard error of about 0.08.", "HSE06, relaxed": 1.69}, {"member": "In:Ga:Zn = 3:2:1, cooled at 10 K/ps", "note": "Over 8 of 8 sites, with a standard error of about 0.08.", "HSE06, relaxed": 1.88}]}]}